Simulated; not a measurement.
{"formula": "RbCa2Nb3O10", "space_group": "P4/mmm", "property": "elastic stiffness", "method": {"name": "r²SCAN, from the stresses under strains of about 1% with the atoms relaxed, at 0 K", "program": "dft", "known_error": "In our tests of r²SCAN on semiconductors and insulators without moments, the bulk modulus was typically 6% from the measured one (167 crystals), and the shear modulus 4%, mostly too high (57)."}, "notes": ["The constants are the independent ones, in Voigt's notation, with x along a and y in the plane of a and b.", "The first three moduli are a polycrystal's, as Hill's means of Reuss's and Voigt's bounds, and they give the sound speeds and the Debye temperature. The hydrostatic bulk modulus is a single crystal's, in the limit of zero pressure. The minimum conductivity is Cahill's estimate of what vibrations alone would carry in the same solid fully disordered, at high temperature, and isn't the crystal's.", "An elastically stable crystal can still have unstable vibrations.", "The remaining notes are on the crystal's structure and ground state.", "A real form can lie above another if it is made at high pressure or temperature. DFT can also misrank two forms, as r²SCAN puts rutile above anatase, and hcp Co above bcc.", "The gap in r²SCAN is typically 20 to 30% too narrow, by our tests."], "caution": "Some of these results are doubtful; see the notes after them.", "structure": {"cell": {"a": 3.907, "c": 15.058}, "sites": [["Rb", "1a", 0, 0, 0], ["Ca", "2g", 0, 0, 0.3506], ["Nb", "1d", 0.5, 0.5, 0.5], ["Nb", "2h", 0.5, 0.5, 0.2179], ["O", "2e", 0, 0.5, 0.5], ["O", "2h", 0.5, 0.5, 0.1005], ["O", "2h", 0.5, 0.5, 0.3708], ["O", "4i", 0, 0.5, 0.2464]], "relaxed_in": "r²SCAN", "starting_structure": "a calculated one from the Materials Project"}, "values": {"bulk_modulus_GPa": 99.8, "shear_modulus_GPa": 34.2, "young_modulus_GPa": 92.1, "poisson_ratio": 0.35, "elastically_stable": true, "elastic_constants_GPa": {"C11": 291, "C12": 36.0, "C13": 46.7, "C33": 122, "C44": 6.5, "C66": 65.1}, "density_g_per_cm3": 4.37, "hydrostatic_bulk_modulus_GPa": 92.5, "bulk_modulus_bounds_GPa": [92.5, 107], "shear_modulus_bounds_GPa": [14.4, 54.0], "universal_anisotropy_index": 14, "bulk_over_shear_modulus": 2.92, "young_moduli_along_x_y_z_GPa": [272, 272, 109], "linear_compressibilities_along_x_y_z_per_TPa": [2.12, 2.12, 6.57], "longitudinal_sound_speed_km_per_s": 5.77, "transverse_sound_speed_km_per_s": 2.8, "mean_sound_speed_km_per_s": 3.14, "debye_temperature_K": 385, "minimum_lattice_thermal_conductivity_W_per_m_K": 1.1}, "ground_state": {"method": "r²SCAN", "program": "dft", "energy_above_hull_meV_per_atom": 46, "magnetic_order": "none"}, "notes_on_the_results": {"notes": ["The crystal is so anisotropic that its polycrystal's shear modulus, and what follows from that, is only a rough guide.", "The remaining notes are on the crystal's structure and ground state.", "The crystal lies 46 meV per atom above another structure of this formula, one from OQMD in space group Pc."]}, "run_times": {"this_property": ["r²SCAN relaxation in a fixed cell for the elastic constants, 5 runs (16 atoms, 98 k-points): from 18 s (3 steps) to 63 s (6 steps) on 4 vCPUs (Intel Xeon), summing to 3.5 min."]}}